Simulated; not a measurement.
{"title": "Solution and diffusion of F in amorphous Cu₅₀Ta₅₀", "host": "amorphous Cu₅₀Ta₅₀", "guest": "F", "method": "Plane-wave PAW DFT in VASP 6.6.1, as means over periodic cells of 100 to 120 atoms that learned potentials quenched. The learned potential PET-MAD-S 1.6 mapped the guest's sites and hops. r²SCAN chose among them, and relaxed the lowest site and the highest saddle. PBEsol and RPBE are single points on those structures, scaled to their own volumes of the host, and may themselves prefer others. The searches, relaxations and vibrations used 400 eV, the k-point (¼, ¼, ¼), Gaussian smearing of 0.15 eV and, for most elements, cheaper PAW files. The final single points used 500 eV, a shifted 2×2×2 mesh and smearing of 0.1 eV, extrapolated to none, with the files F_GW_new, Cu_GW, Ta_pv. Atoms were moved without spin. r²SCAN's final run was repeated from starting moments for the glass alone, and for another structure if that or a rough test of its own gained over 0.01 eV. The lower counts, and the other methods have no spin. r²SCAN favours moments, so a few μB in a cell needn't mean that the real glass is magnetic. The potential's own forces on the glass alone were subtracted from it, and we added weak springs against the glass's rearrangements, which it puts too low. Sites and tops were ranked by DFT's single points, less the potential's estimate of their further relaxation, and it also chose the steps of DFT's relaxations. The highest saddle was converged on DFT's forces, has a negative curvature along its mode, and was relaxed to both sides. The energies of the other sites and tops are r²SCAN's single points at structures that the potential relaxed, and so are too high, and can lie over the converged saddle. The chain's neighbours and jumps are all the potential's, and its sample of places is spread evenly over the potential's ranking.", "lab_check": "This sort of case hasn't been checked against measurements. For H in metallic glasses, the same calculation mostly gave barriers that were too high, by 30 to 80%, and too low a D.", "known_errors": "Six cells with H, O or F were repeated in r²SCAN in four ways: on a 3×3×3 mesh, at 600 eV with more exact PAW files, relaxed on the final settings, and in a second program (our DFT code). The activation energy of diffusion moved by at most 0.08 eV or 6%, and the solution energy by at most 0.03 eV or 14% for H, and 0.11 eV or 3% for O and F. The search can err by more. A harder map, from another seed, changed neither energy in three cells with H. In six with O or F it left the solution energy alone, and changed the activation energy by −7 to +3%, or once by −13% through a fall of the glass's own. In three with Cl it moved the solution energy by −0.9 to +0.2 eV (up to 70%), and the activation energy by −8 to +39%. Relaxing four more sites in DFT gave a lower total energy in 2 of 12 cells with O or F, by 8 and 24% of the activation energy, perhaps through falls of the glass's own. No other guest had these tests. They came before a further search, with the guest in each host atom's place, which a cell names if it had it. Between the cells of one glass, the activation energy of diffusion has a standard deviation of about 15%. The solution energy's is 0.06 eV for H in alloys and 0.2 eV in nitrides and carbides (of a typical 0.4 eV), 0.2 to 0.3 eV for N, O and F (about 10%), 0.3 to 0.4 eV for B, C and Cl (35 to 50%), and 0.2, 0.45 and 0.7 eV for He, S and Ar (about 20%). Br's is 0.7 eV, as large as its typical value. A smaller difference between two hosts may be chance.", "the_host": {"cells": "3 periodic cells with no surface, chosen from four or five for a low energy and no strong Bragg peak, though so small a cell can be partly ordered or demixed. Learned potentials quenched them from the melt (NEP89, under 1 GPa, at about 2 K/ps; PET-MAD-S 1.6 at about 50 K/ps). The learned PET-MAD-S 1.6 annealed each briefly and kept whichever of 550 or more local disturbances, swaps of unlike atoms among them, lowered it, and r²SCAN relaxed it to about zero stress, in our DFT code, which also gave its density and modulus. Such a glass can still settle further, and a deposited film can be more porous, less pure or crystalline.", "atoms_in_a_cell": {"Cu": 50, "Ta": 50}, "density_g_cm3": 13.54, "rough_bulk_modulus_GPa": 190.0}, "definitions": "The guest is one added, neutral atom in a cell of fixed size. No atom is taken out, so a slow reaction with the film could end lower. Its solution energy is that of the lowest site found, over the glass and one atom's share of F₂ gas, in the same method. The activation energy of permeation is that of the highest saddle on the lowest chain of hops found that repeats without end, in whichever direction is easiest, from the same zero, and can be negative. That of diffusion is the difference of the two. Both are for a dilute guest that has found the lowest site, with no pores, surfaces or other guests, and none of the three includes vibrations. A chain restores the glass once in each period, so any easier way that leaves it changed, as by trading places with its atoms, is missed. Sites at which the potential shows that the glass has had a fall of its own aren't used. Where DFT still finds that the glass's moves at the site or the saddle lower it without the guest, that energy counts from the lower glass. The guest's own damage can hide such a fall, and none is taken out of the total energies of the chain and the other places. Vibrations are the guest's own, harmonic, with the host held, and at the saddle the two highest count. All three can be real there, since the unstable mode also moves the host. A zero-point term is to be added to its energy. D can be off by several orders of magnitude, and by most when cold. It's the chain's mean squared jump times the quantum harmonic rate from the lowest site over the highest saddle, with no tunnelling, no other sites filled and no other saddles. Its mean over the cells is geometric. A partial volume comes from the rise in pressure and the host's rough bulk modulus, and so does the estimated change at a relaxed volume, which isn't included in any value. Neighbours are at most 15% farther than the nearest atom, or 28% once each distance is divided by the sum of the two covalent radii. atoms_near gives the x, y and z from the guest, in Å, of the atoms within 3.4 Å. Charges are Bader's.", "means_over_the_cells": {"solution_energy_eV": {"r²SCAN": -2.58, "PBEsol": -2.25, "RPBE": -1.96}, "activation_energy_of_permeation_eV": {"r²SCAN": -1.06, "PBEsol": -0.77, "RPBE": -0.6}, "activation_energy_of_diffusion_eV": {"r²SCAN": 1.52, "PBEsol": 1.48, "RPBE": 1.36}, "zero-point_terms_eV": {"r²SCAN": {"solution_energy": 0.03, "activation_energy_of_permeation": 0.01, "activation_energy_of_diffusion": -0.02}}, "log10_of_D_in_m²_per_s": {"25 °C": {"r²SCAN": -32.3, "PBEsol": -31.6, "RPBE": -29.5, "spread": 2.7}, "100 °C": {"r²SCAN": -27.1, "PBEsol": -26.6, "RPBE": -24.9, "spread": 2.2}, "400 °C": {"r²SCAN": -18.0, "PBEsol": -17.7, "RPBE": -16.8, "spread": 1.2}}, "log10_of_the_ideal_gas's_pressure_in_bar_that_half_fills_the_lowest_site": {"25 °C": {"r²SCAN": -78.1, "PBEsol": -67.0, "RPBE": -56.9, "spread": 21.2}, "100 °C": {"r²SCAN": -60.7, "PBEsol": -51.8, "RPBE": -43.8, "spread": 16.9}, "400 °C": {"r²SCAN": -29.9, "PBEsol": -25.0, "RPBE": -20.5, "spread": 9.4}}}, "methods_agree_on_the_sign_of": {"solution_energy": true, "activation_energy_of_permeation": true}, "methods'_spread_as_a_%_of_the_activation_energy_of_diffusion": 11, "by_cell": {"cell 1": {"search": "On the potential, 220 starts, 100 shakes of the lower sites and 194 rough paths gave sites at 122 places over 1 Å apart, and 43 saddles. In its further search for the lowest site, 1121 starts had the guest in a host atom's place, and that atom in a hole beside it.", "solution_energy_eV": {"r²SCAN": -2.3, "PBEsol": -2.03, "RPBE": -1.7}, "activation_energy_of_permeation_eV": {"r²SCAN": -1.11, "PBEsol": -0.81, "RPBE": -0.77}, "activation_energy_of_diffusion_eV": {"r²SCAN": 1.19, "PBEsol": 1.22, "RPBE": 0.93}, "r²SCAN": {"lowest_site": {"neighbours_Å": "Ta 2.14, Ta 2.17, Ta 2.24, Ta 2.53", "charge_e": -0.84, "cell's_moment_μB": {"with_the_guest": 0.0, "glass_alone": 0.0}, "wavenumbers_per_cm": "236, 309, 337", "partial_volume_Å³": 8.0, "estimated_change_at_a_relaxed_volume_eV": -0.03, "host's_largest_move_Å": "Ta 0.54", "without_the_guest": "the glass relaxes back", "atoms_near": "Ta 0.15 -0.08 2.13; Ta 1.61 1.45 -0.16; Ta 0.83 -2.08 0.01; Cu -1.99 -1.29 -0.67; Ta -1.30 0.81 -2.01; Cu 1.38 -0.26 -2.48; Ta -2.05 2.21 0.49; Cu -1.42 -2.42 1.48; Cu -2.78 -0.43 1.50; Cu -0.35 -1.94 -2.61; Cu 3.12 -0.79 -0.94; Cu -0.34 3.11 -1.33"}, "highest_saddle": {"neighbours_Å": "Cu 2.05, Ta 2.06", "charge_e": -0.8, "cell's_moment_μB": {"with_the_guest": 0.0, "glass_alone": 0.0}, "wavenumbers_per_cm": "119i, 196, 398", "partial_volume_Å³": 13.2, "estimated_change_at_a_relaxed_volume_eV": -0.08, "host's_largest_move_Å": "Cu 1.16", "without_the_guest": "the glass relaxes back", "atoms_near": "Cu 1.37 0.40 -1.47; Ta 0.06 -1.42 1.49; Cu -0.88 1.29 -1.80; Cu -2.36 0.70 0.14; Cu -0.29 1.44 1.99; Ta -0.50 -1.45 -2.19; Cu -2.31 -1.91 -0.22; Ta 0.13 3.15 0.19; Ta 2.15 -2.05 -1.29; Ta 2.31 0.39 2.29; Cu 2.67 1.99 -0.25"}, "total_energies_over_the_lowest_site's_on_the_searches'_settings_eV": {"an_even_sample_of_the_places": [["3 Cu, 2 Ta", 0.5], ["3 Cu, 3 Ta", 0.47], ["2 Cu, 2 Ta", 0.87], ["2 Cu, 2 Ta", 1.13], ["2 Cu, 2 Ta", 1.13], ["2 Cu, 3 Ta", 1.17], ["3 Cu, 2 Ta", 1.38], ["5 Ta", 1.29], ["2 Cu, 3 Ta", 1.42], ["5 Ta", 1.43]], "one_period_of_the_chain": [{"from": "1 Cu, 4 Ta", "site_eV": 0.26, "jump_Å": 2.3, "through": "1 Cu, 1 Ta", "converged_saddle_eV": 1.13}, {"from": "2 Cu, 2 Ta", "site_eV": 0.87, "jump_Å": 2.4, "through": "3 Cu, 2 Ta", "top_eV": 1.26}, {"from": "2 Cu, 2 Ta", "site_eV": 1.13, "jump_Å": 1.9, "through": "1 Cu, 2 Ta", "top_eV": 1.04}, {"from": "1 Cu, 4 Ta", "site_eV": 0.64, "jump_Å": 1.7, "through": "1 Cu, 3 Ta", "top_eV": 0.92}, {"from": "1 Cu, 3 Ta", "site_eV": 0.33, "jump_Å": 1.1, "through": "1 Cu, 3 Ta", "top_eV": 0.69}, {"from": "1 Cu, 4 Ta", "site_eV": 0.53, "jump_Å": 1.5, "through": "1 Cu, 4 Ta", "top_eV": 0.74}, {"from": "4 Ta", "site_eV": 0.3, "jump_Å": 1.4, "through": "3 Ta", "top_eV": 0.61}, {"from": "4 Ta", "site_eV": 0.3, "jump_Å": 3.0, "through": "1 Cu, 3 Ta", "top_eV": 0.83}, {"from": "1 Cu, 3 Ta", "site_eV": 0.22, "jump_Å": 1.8, "through": "1 Cu, 2 Ta", "top_eV": 0.88}, {"from": "1 Cu, 3 Ta", "site_eV": 0.79, "jump_Å": 0.9, "through": "1 Cu, 4 Ta", "top_eV": 0.84}, {"from": "4 Ta", "site_eV": 0.69, "jump_Å": 1.2, "through": "3 Ta", "top_eV": 0.73}, {"from": "4 Ta", "site_eV": 0.39, "jump_Å": 1.9, "through": "2 Cu, 3 Ta", "top_eV": 1.07}, {"from": "1 Cu, 4 Ta", "site_eV": 0.81, "jump_Å": 1.4, "through": "1 Cu, 4 Ta", "top_eV": 0.8}, {"from": "3 Cu, 3 Ta", "site_eV": 0.47, "jump_Å": 2.4, "through": "1 Cu, 2 Ta", "top_eV": 1.09}]}}}, "cell 2": {"search": "On the potential, 220 starts, 100 shakes of the lower sites and 406 rough paths gave sites at 137 places over 1 Å apart, and 44 saddles. No saddles were found to join 2 of the paths that were refined, which count by their highest points. In its further search for the lowest site, 1136 starts had the guest in a host atom's place, and that atom in a hole beside it.", "solution_energy_eV": {"r²SCAN": -2.66, "PBEsol": -2.32, "RPBE": -2.0}, "activation_energy_of_permeation_eV": {"r²SCAN": -1.04, "PBEsol": -0.8, "RPBE": -0.51}, "activation_energy_of_diffusion_eV": {"r²SCAN": 1.62, "PBEsol": 1.52, "RPBE": 1.49}, "r²SCAN": {"lowest_site": {"neighbours_Å": "Ta 2.14, Ta 2.15, Ta 2.23, Ta 2.26", "charge_e": -0.83, "cell's_moment_μB": {"with_the_guest": 0.0, "glass_alone": 0.0}, "wavenumbers_per_cm": "244, 295, 444", "partial_volume_Å³": 8.9, "estimated_change_at_a_relaxed_volume_eV": -0.05, "host's_largest_move_Å": "Ta 0.47", "without_the_guest": "the glass relaxes back", "atoms_near": "Ta -1.01 1.82 0.49; Ta 1.37 -1.62 -0.32; Ta -0.77 0.15 -2.08; Ta -1.93 -1.12 0.38; Cu 1.66 0.26 2.08; Cu -0.81 0.17 2.68; Cu 2.42 0.52 -1.45; Cu 0.94 2.55 -1.04; Cu -0.48 -2.20 2.30"}, "highest_saddle": {"neighbours_Å": "Ta 2.12, Ta 2.17, Cu 2.27, Cu 2.32, Ta 2.34, Ta 2.66, Ta 2.72", "charge_e": -0.85, "cell's_moment_μB": {"with_the_guest": 0.0, "glass_alone": 0.0}, "wavenumbers_per_cm": "133i, 273, 380", "partial_volume_Å³": 9.0, "estimated_change_at_a_relaxed_volume_eV": -0.05, "host's_largest_move_Å": "Cu 0.61", "without_the_guest": "the glass relaxes back", "atoms_near": "Ta -0.55 -0.77 1.90; Ta 0.96 1.94 -0.08; Cu -1.82 1.34 -0.11; Cu 0.43 -2.19 -0.64; Ta -0.84 -0.43 -2.15; Ta 2.18 -0.93 1.21; Ta 1.97 0.04 -1.87; Cu -0.48 2.37 2.05; Cu -3.25 -0.37 0.57; Cu -1.95 -2.60 0.70"}, "total_energies_over_the_lowest_site's_on_the_searches'_settings_eV": {"an_even_sample_of_the_places": [["1 Cu, 3 Ta", 0.59], ["1 Cu, 3 Ta", 0.78], ["1 Cu, 3 Ta", 1.12], ["2 Cu, 3 Ta", 1.22], ["4 Ta", 1.14], ["4 Ta", 1.19], ["1 Cu, 4 Ta", 1.43], ["1 Cu, 3 Ta", 1.72], ["2 Cu, 2 Ta", 2.05], ["1 Cu, 3 Ta", 2.14]], "one_period_of_the_chain": [{"from": "1 Cu, 3 Ta", "site_eV": 0.97, "jump_Å": 2.0, "through": "2 Cu, 5 Ta", "converged_saddle_eV": 1.58}, {"from": "4 Ta", "site_eV": 1.2, "jump_Å": 2.0, "through": "4 Ta", "rough_path's_top_eV": 1.24}, {"from": "1 Cu, 5 Ta", "site_eV": 0.57, "jump_Å": 2.1, "through": "1 Cu, 2 Ta", "top_eV": 1.46}, {"from": "2 Cu, 2 Ta", "site_eV": 0.95, "jump_Å": 1.6, "through": "2 Cu, 1 Ta", "top_eV": 0.99}, {"from": "3 Cu, 1 Ta", "site_eV": 0.92, "jump_Å": 0.5, "through": "2 Cu, 2 Ta", "top_eV": 0.92}, {"from": "2 Cu, 2 Ta", "site_eV": 0.89, "jump_Å": 2.3, "through": "1 Cu, 3 Ta", "top_eV": 1.47}, {"from": "1 Cu, 3 Ta", "site_eV": 0.74, "jump_Å": 1.0, "through": "3 Cu, 2 Ta", "top_eV": 1.02}, {"from": "3 Cu, 2 Ta", "site_eV": 1.08, "jump_Å": 3.0, "through": "3 Cu, 1 Ta", "rough_path's_top_eV": 1.43}, {"from": "3 Cu, 2 Ta", "site_eV": 0.81, "jump_Å": 0.3, "saddle": "none on the potential"}, {"from": "3 Cu, 2 Ta", "site_eV": 0.7, "jump_Å": 1.9, "through": "1 Cu, 3 Ta", "top_eV": 1.06}]}}}, "cell 3": {"search": "On the potential, 220 starts, 100 shakes of the lower sites and 299 rough paths gave sites at 125 places over 1 Å apart, and 60 saddles. No saddles were found to join 4 of the paths that were refined, which count by their highest points. In its further search for the lowest site, 1125 starts had the guest in a host atom's place, and that atom in a hole beside it.", "solution_energy_eV": {"r²SCAN": -2.79, "PBEsol": -2.42, "RPBE": -2.17}, "activation_energy_of_permeation_eV": {"r²SCAN": -1.04, "PBEsol": -0.72, "RPBE": -0.51}, "activation_energy_of_diffusion_eV": {"r²SCAN": 1.75, "PBEsol": 1.7, "RPBE": 1.66}, "r²SCAN": {"lowest_site": {"neighbours_Å": "Ta 2.11, Ta 2.15, Ta 2.24, Ta 2.57", "charge_e": -0.83, "cell's_moment_μB": {"with_the_guest": 0.0, "glass_alone": 0.0}, "wavenumbers_per_cm": "218, 343, 373", "partial_volume_Å³": 9.1, "estimated_change_at_a_relaxed_volume_eV": -0.05, "host's_largest_move_Å": "Cu 0.93", "without_the_guest": "the glass relaxes back", "atoms_near": "Ta 0.38 -1.15 -1.73; Ta 0.73 1.97 -0.46; Ta 1.37 -0.99 1.46; Ta -1.94 0.91 -1.40; Cu -2.26 -1.22 0.25; Cu 0.42 1.49 2.16; Cu -1.32 -0.28 2.58; Cu -0.39 -2.90 0.69; Cu 3.13 0.71 -0.02; Cu -0.04 1.19 -3.01; Cu 2.73 -1.70 -0.71; Ta -2.36 2.05 1.27"}, "highest_saddle": {"neighbours_Å": "Cu 2.04, Ta 2.07, Ta 2.17, Cu 2.25", "charge_e": -0.81, "cell's_moment_μB": {"with_the_guest": 0.0, "glass_alone": 0.0}, "wavenumbers_per_cm": "118, 290, 428", "partial_volume_Å³": 11.8, "estimated_change_at_a_relaxed_volume_eV": -0.07, "host's_largest_move_Å": "Cu 1.07", "without_the_guest": "the glass relaxes to another state, at -0.03 eV on the searches' settings", "atoms_near": "Cu -0.67 -1.09 -1.59; Ta -0.91 0.71 1.72; Ta 0.22 2.05 -0.67; Cu 2.12 -0.32 0.68; Cu 1.87 -0.16 -1.86; Cu -1.98 -1.57 1.72; Ta -2.55 1.38 -1.00; Cu -0.18 0.64 -3.17; Ta 0.90 -2.31 2.10; Ta 1.27 -2.83 -1.02; Ta 1.59 2.21 1.95"}, "total_energies_over_the_lowest_site's_on_the_searches'_settings_eV": {"an_even_sample_of_the_places": [["3 Cu, 2 Ta", 0.67], ["1 Cu, 3 Ta", 1.17], ["1 Cu, 4 Ta", 1.22], ["2 Cu, 4 Ta", 1.29], ["2 Cu, 3 Ta", 1.51], ["3 Cu, 3 Ta", 1.5], ["3 Cu, 2 Ta", 1.74], ["2 Cu, 4 Ta", 2.02], ["2 Cu, 3 Ta", 1.95], ["3 Cu, 1 Ta", 2.19]], "one_period_of_the_chain": [{"from": "2 Cu, 2 Ta", "site_eV": 1.87, "jump_Å": 1.3, "through": "1 Cu, 2 Ta", "converged_saddle_eV": 1.69}, {"from": "1 Cu, 3 Ta", "site_eV": 1.37, "jump_Å": 0.3, "through": "1 Cu, 3 Ta", "top_eV": 1.61}, {"from": "1 Cu, 3 Ta", "site_eV": 1.57, "jump_Å": 1.0, "through": "1 Cu, 3 Ta", "top_eV": 1.6}, {"from": "2 Cu, 2 Ta", "site_eV": 1.33, "jump_Å": 1.3, "through": "1 Cu, 2 Ta", "top_eV": 1.5}, {"from": "2 Cu, 2 Ta", "site_eV": 1.25, "jump_Å": 1.4, "through": "3 Cu, 3 Ta", "top_eV": 1.6}, {"from": "3 Cu, 1 Ta", "site_eV": 1.39, "jump_Å": 1.4, "through": "3 Cu, 2 Ta", "top_eV": 1.72}, {"from": "3 Cu, 2 Ta", "site_eV": 1.57, "jump_Å": 2.1, "through": "2 Cu, 1 Ta", "top_eV": 1.75}, {"from": "3 Cu, 2 Ta", "site_eV": 1.12, "jump_Å": 1.5, "through": "3 Cu, 2 Ta", "top_eV": 1.16}, {"from": "3 Cu, 2 Ta", "site_eV": 1.16, "jump_Å": 0.7, "through": "4 Cu, 2 Ta", "top_eV": 1.18}, {"from": "4 Cu, 1 Ta", "site_eV": 1.06, "jump_Å": 3.3, "through": "2 Cu, 1 Ta", "top_eV": 1.33}, {"from": "1 Cu, 4 Ta", "site_eV": 0.42, "jump_Å": 1.4, "through": "1 Cu, 2 Ta", "top_eV": 0.63}, {"from": "1 Cu, 2 Ta", "site_eV": 0.55, "jump_Å": 0.1, "saddle": "none on the potential"}, {"from": "1 Cu, 2 Ta", "site_eV": 0.44, "jump_Å": 1.3, "through": "2 Cu, 1 Ta", "top_eV": 0.92}, {"from": "2 Cu, 1 Ta", "site_eV": 0.88, "jump_Å": 1.6, "through": "4 Cu, 3 Ta", "top_eV": 1.24}, {"from": "1 Cu, 2 Ta", "site_eV": 0.81, "jump_Å": 1.3, "through": "2 Cu, 3 Ta", "top_eV": 1.33}, {"from": "1 Cu, 3 Ta", "site_eV": 1.17, "jump_Å": 2.2, "through": "2 Cu, 2 Ta", "top_eV": 1.48}, {"from": "3 Cu, 2 Ta", "site_eV": 0.67, "jump_Å": 1.8, "through": "2 Cu, 1 Ta", "top_eV": 0.94}, {"from": "1 Cu, 3 Ta", "site_eV": 0.48, "jump_Å": 2.0, "through": "3 Cu, 1 Ta", "top_eV": 1.24}, {"from": "3 Cu, 2 Ta", "site_eV": 1.23, "jump_Å": 1.1, "through": "1 Cu, 2 Ta", "top_eV": 1.48}, {"from": "1 Cu, 2 Ta", "site_eV": 1.02, "jump_Å": 0.5, "saddle": "none on the potential"}, {"from": "1 Cu, 3 Ta", "site_eV": 0.91, "jump_Å": 1.5, "through": "1 Cu, 3 Ta", "top_eV": 0.9}, {"from": "3 Ta", "site_eV": 0.19, "jump_Å": 2.5, "through": "3 Ta", "top_eV": 1.6}, {"from": "1 Cu, 3 Ta", "site_eV": 1.58, "jump_Å": 0.9, "through": "1 Cu, 4 Ta", "top_eV": 1.57}, {"from": "2 Cu, 3 Ta", "site_eV": 1.5, "jump_Å": 0.3, "through": "1 Cu, 3 Ta", "top_eV": 1.41}, {"from": "1 Cu, 3 Ta", "site_eV": 1.39, "jump_Å": 1.4, "through": "1 Cu, 3 Ta", "top_eV": 1.42}, {"from": "2 Cu, 2 Ta", "site_eV": 1.23, "jump_Å": 1.3, "saddle": "none in DFT"}]}}}}, "run_times": ["r²SCAN relaxation of the glass alone, in VASP, 3 runs (100 atoms): 482 to 1,028 s each on 16 vCPUs (AMD EPYC, Intel Xeon).", "a map of the guest's sites and hops on the learned potential PET-MAD-S 1.6, 3 runs (101 atoms): 3,497 to 4,723 s each on 32 vCPUs (AMD EPYC, Intel Xeon).", "r²SCAN single points, relaxations and vibrations at the guest's sites, in VASP, 5 runs (101 atoms): 1,438 to 4,724 s each on 32 vCPUs (AMD EPYC).", "final r²SCAN single point without spin, in VASP, 9 runs (100 to 101 atoms): 1,135 to 2,908 s each on 32 vCPUs (AMD EPYC, Intel Xeon).", "final r²SCAN single point with spin, in VASP, 3 runs (100 atoms): 2,118 to 3,767 s each on 32 vCPUs (AMD EPYC).", "r²SCAN single points with and without spin, in VASP, 6 runs (101 atoms): 721 to 1,009 s each on 16 vCPUs (AMD EPYC, Intel Xeon).", "final PBEsol single point without spin, in VASP, 9 runs (100 to 101 atoms): 522 to 867 s each on 32 vCPUs (AMD EPYC, Intel Xeon).", "final RPBE single point without spin, in VASP, 9 runs (100 to 101 atoms): 519 to 860 s each on 32 vCPUs (AMD EPYC, Intel Xeon).", "r²SCAN relaxation of the glass with its guest taken out, in VASP, 9 runs (100 atoms): 815 to 3,353 s each on 16 vCPUs (AMD EPYC, Intel Xeon).", "r²SCAN single points, saddles and vibrations along the guest's chains of hops, in VASP, 3 runs (101 atoms): 11,225 to 17,432 s each on 32 vCPUs (AMD EPYC, Intel Xeon).", "the guest in the host's atoms' places, on the learned potential PET-MAD-S 1.6, 3 runs (101 atoms): 1,807 to 2,576 s each on 32 vCPUs (AMD EPYC, Intel Xeon).", "r²SCAN single points of the guest's gas or crystal, in VASP (2 atoms): 250 s on 16 vCPUs (Intel Xeon).", "PBEsol single points of the guest's gas or crystal, in VASP (2 atoms): 228 s on 16 vCPUs (AMD EPYC).", "RPBE single points of the guest's gas or crystal, in VASP (2 atoms): 241 s on 16 vCPUs (AMD EPYC)."]}